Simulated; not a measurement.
{"material": "amorphous Si₀.₈Y₀.₂O₁.₆₃N₀.₁₈ on GaN", "family": "amorphous insulators on GaN and silicon carbide", "design": {"channel": "GaN", "host": "Si", "guest": "Y", "share": 0.2, "nitrogen": 0.1}, "what": "one periodic stack of amorphous Si₀.₈Y₀.₂O₁.₆₃N₀.₁₈ and GaN(0001), with two interfaces", "formula": "Ga120Y9H18N129O81Si36", "method": "Quenched from the melt with the learned potential PET-MAD, and partly relaxed in r²SCAN with the channel's inner planes held. The barriers use this stack's line-up, HSE06 edges for the channel, and dielectric-dependent PBE0 edges for the vibrating glass. The channel is two mirrored halves, whose backs are capped with hydrogen and face each other across a gap.", "check_against_measurements": {"summary": "Barriers for holes were compared with 18 photoemission values from three groups, mostly of simple oxides on GaN. A change of insulator within one group's values was 0.63 eV off, against 1.03 eV for predicting no change, but among the metal oxides alone it was hardly better than predicting no change. Barriers for electrons failed the same check (1.6 eV off, no better than no change), and oxynitrides, the interface's own dipole and the other properties are unchecked.", "properties": {"barrier for holes": {"bar": "missed, with an error in a change of 0.63 eV, where 0.5 was allowed and predicting no change gives 1.03", "least_change_taken_as_resolved": "0.65 eV"}}, "failed": {"barrier for electrons": "an error in a change of 1.63 eV, against a bar of 0.50 and 1.60 for predicting no change"}}, "known_limit": "Against 12 measured cases on GaN and SiC, ten of this method's conduction edges were within about 0.8 eV, as often high as low. MgO's was about 3 eV too low, and that of an oxide of Al and Ti 1.5 eV too high. So a change in the barrier for electrons between insulators was no better than predicting none.", "caveats": ["By our own rule, a cell is partly crystallised if its cations' strongest Bragg peak is over half a perfect crystal's. Glassy ones have 0.15 to 0.4 of it, and some lie between.", "The hybrid's gaps of these glasses can miss those of real films by about 2 eV either way. Silica's is 9.9 eV against a measured 8.9 (Afanas'ev and Stesmans, 2000), and MgO's barriers on GaN are 2.3 eV for holes and 0.1 for electrons, against a measured 1.2 and 2.8 (Supardan and colleagues, 2019)."], "against_photoemission": "This very pair wasn't compared. In the check's SiO₂ on GaN, the barrier for holes is within 0.1 eV of the median of 2 series of measurements (whose values span 1.2 eV). Nitrogen moves the valence edge, and this design may miss by another amount.", "quench_ps": 13.8, "partly_crystallised": false, "strongest_bragg_peak_of_the_cations": 0.178, "barriers_ev": {"electrons": 3.306, "holes": 1.097}, "r2scan_gap_at_one_k_point_ev": 1.238, "largest_force_left_ev_angstrom": 0.179, "structure_from_learned_potential": {"lattice_angstrom": [[9.567, 5.524, 0.0], [-9.567, 5.524, 0.0], [0.0, 0.0, 47.861]], "sites_fractional": [["Ga", 0.0076, 0.5152, 0.5875], ["Ga", 0.1867, 0.8456, 0.5843], ["Ga", 0.0073, 0.0042, 0.5821], ["Ga", 0.1662, 0.3372, 0.585], ["Ga", 0.34, 0.6708, 0.5844], ["Ga", 0.3364, 0.177, 0.5879], ["Ga", 0.5008, 0.5028, 0.5879], ["Ga", 0.6762, 0.8392, 0.5857], ["Ga", 0.4906, 0.0004, 0.584], ["Ga", 0.6727, 0.3357, 0.5863], ["Ga", 0.842, 0.6737, 0.5855], ["Ga", 0.8403, 0.1729, 0.5889], ["N", 0.1751, 0.6736, 0.5719], ["N", 0.3379, 0.0187, 0.57], ["N", 0.1723, 0.1755, 0.5713], ["N", 0.3356, 0.5026, 0.5728], ["N", 0.5076, 0.8399, 0.573], ["N", 0.5065, 0.3396, 0.5741], ["N", 0.6702, 0.6689, 0.5741], ["N", 0.8395, 0.0064, 0.5721], ["N", 0.6677, 0.1642, 0.5742], ["N", 0.8378, 0.505, 0.5731], ["N", 0.0116, 0.8368, 0.5721], ["N", 0.0003, 0.3432, 0.5743], ["Ga", 0.167, 0.6668, 0.5315], ["Ga", 0.3336, 0.0029, 0.5305], ["Ga", 0.1687, 0.1682, 0.5313], ["Ga", 0.3338, 0.4999, 0.5319], ["Ga", 0.5013, 0.8344, 0.5317], ["Ga", 0.5003, 0.3335, 0.5328], ["Ga", 0.6666, 0.6663, 0.5324], ["Ga", 0.8337, 0.0014, 0.5317], ["Ga", 0.6673, 0.1664, 0.5326], ["Ga", 0.8341, 0.5004, 0.5322], ["Ga", 0.0016, 0.8333, 0.5314], ["Ga", 0.9994, 0.3344, 0.5327], ["N", 0.0, 0.5, 0.5186], ["N", 0.1667, 0.8333, 0.5186], ["N", 0.0, 0.0, 0.5186], ["N", 0.1667, 0.3333, 0.5186], ["N", 0.3333, 0.6667, 0.5186], ["N", 0.3333, 0.1667, 0.5186], ["N", 0.5, 0.5, 0.5186], ["N", 0.6667, 0.8333, 0.5186], ["N", 0.5, 0.0, 0.5186], ["N", 0.6667, 0.3333, 0.5186], ["N", 0.8333, 0.6667, 0.5186], ["N", 0.8333, 0.1667, 0.5186], ["Ga", 0.0, 0.5, 0.4777], ["Ga", 0.1667, 0.8333, 0.4777], ["Ga", 0.0, 0.0, 0.4777], ["Ga", 0.1667, 0.3333, 0.4777], ["Ga", 0.3333, 0.6667, 0.4777], ["Ga", 0.3333, 0.1667, 0.4777], ["Ga", 0.5, 0.5, 0.4777], ["Ga", 0.6667, 0.8333, 0.4777], ["Ga", 0.5, 0.0, 0.4777], ["Ga", 0.6667, 0.3333, 0.4777], ["Ga", 0.8333, 0.6667, 0.4777], ["Ga", 0.8333, 0.1667, 0.4777], ["N", 0.1667, 0.6667, 0.4643], ["N", 0.3333, 1.0, 0.4643], ["N", 0.1667, 0.1667, 0.4643], ["N", 0.3333, 0.5, 0.4643], ["N", 0.5, 0.8333, 0.4643], ["N", 0.5, 0.3333, 0.4643], ["N", 0.6667, 0.6667, 0.4643], ["N", 0.8333, 1.0, 0.4643], ["N", 0.6667, 0.1667, 0.4643], ["N", 0.8333, 0.5, 0.4643], ["N", 0.0, 0.8333, 0.4643], ["N", 1.0, 0.3333, 0.4643], ["Ga", 0.1667, 0.6667, 0.4234], ["Ga", 0.3333, 1.0, 0.4234], ["Ga", 0.1667, 0.1667, 0.4234], ["Ga", 0.3333, 0.5, 0.4234], ["Ga", 0.5, 0.8333, 0.4234], ["Ga", 0.5, 0.3333, 0.4234], ["Ga", 0.6667, 0.6667, 0.4234], ["Ga", 0.8333, 1.0, 0.4234], ["Ga", 0.6667, 0.1667, 0.4234], ["Ga", 0.8333, 0.5, 0.4234], ["Ga", 0.0, 0.8333, 0.4234], ["Ga", 1.0, 0.3333, 0.4234], ["N", 0.0, 0.5, 0.4101], ["N", 0.1667, 0.8333, 0.4101], ["N", 0.0, 0.0, 0.4101], ["N", 0.1667, 0.3333, 0.4101], ["N", 0.3333, 0.6667, 0.4101], ["N", 0.3333, 0.1667, 0.4101], ["N", 0.5, 0.5, 0.4101], ["N", 0.6667, 0.8333, 0.4101], ["N", 0.5, 0.0, 0.4101], ["N", 0.6667, 0.3333, 0.4101], ["N", 0.8333, 0.6667, 0.4101], ["N", 0.8333, 0.1667, 0.4101], ["Ga", 0.0, 0.5, 0.3692], ["Ga", 0.1667, 0.8333, 0.3692], ["Ga", 0.0, 0.0, 0.3692], ["Ga", 0.1667, 0.3333, 0.3692], ["Ga", 0.3333, 0.6667, 0.3692], ["Ga", 0.3333, 0.1667, 0.3692], ["Ga", 0.5, 0.5, 0.3692], ["Ga", 0.6667, 0.8333, 0.3692], ["Ga", 0.5, 0.0, 0.3692], ["Ga", 0.6667, 0.3333, 0.3692], ["Ga", 0.8333, 0.6667, 0.3692], ["Ga", 0.8333, 0.1667, 0.3692], ["N", 0.1667, 0.6667, 0.3558], ["N", 0.3333, 1.0, 0.3558], ["N", 0.1667, 0.1667, 0.3558], ["N", 0.3333, 0.5, 0.3558], ["N", 0.5, 0.8333, 0.3558], ["N", 0.5, 0.3333, 0.3558], ["N", 0.6667, 0.6667, 0.3558], ["N", 0.8333, 1.0, 0.3558], ["N", 0.6667, 0.1667, 0.3558], ["N", 0.8333, 0.5, 0.3558], ["N", 0.0, 0.8333, 0.3558], ["N", 1.0, 0.3333, 0.3558], ["H", 0.3333, 1.0, 0.3345], ["H", 0.1667, 0.1667, 0.3345], ["H", 0.3333, 0.5, 0.3345], ["H", 0.5, 0.8333, 0.3345], ["H", 0.6667, 0.6667, 0.3345], ["H", 0.6667, 0.1667, 0.3345], ["H", 0.8333, 0.5, 0.3345], ["H", 0.0, 0.8333, 0.3345], ["H", 1.0, 0.3333, 0.3345], ["Ga", 0.9971, 0.4926, 0.999], ["Ga", 0.1651, 0.8314, 0.0015], ["Ga", 0.9993, 0.9961, 0.0035], ["Ga", 0.1645, 0.3323, 0.0004], ["Ga", 0.3274, 0.6556, 0.0011], ["Ga", 0.329, 0.1644, 0.9994], ["Ga", 0.4969, 0.4941, 0.0019], ["Ga", 0.6584, 0.817, 0.997], ["Ga", 0.4904, 0.9857, 0.9998], ["Ga", 0.6667, 0.3265, 0.9994], ["Ga", 0.8351, 0.664, 0.0009], ["Ga", 0.8299, 0.1592, 0.9997], ["N", 0.1615, 0.6629, 0.013], ["N", 0.3305, 0.9996, 0.0132], ["N", 0.1661, 0.1637, 0.0148], ["N", 0.3319, 0.4918, 0.0154], ["N", 0.4974, 0.8227, 0.0131], ["N", 0.4997, 0.3261, 0.0123], ["N", 0.6666, 0.6602, 0.0136], ["N", 0.8256, 0.9889, 0.0116], ["N", 0.6585, 0.1559, 0.0127], ["N", 0.8301, 0.4942, 0.0131], ["N", 0.0003, 0.8302, 0.0152], ["N", 0.9959, 0.3274, 0.0138], ["Ga", 0.1656, 0.6657, 0.0541], ["Ga", 0.3333, 0.0007, 0.0542], ["Ga", 0.1676, 0.1672, 0.0548], ["Ga", 0.3329, 0.4986, 0.0551], ["Ga", 0.5003, 0.8318, 0.0539], ["Ga", 0.5002, 0.3321, 0.0539], ["Ga", 0.667, 0.6667, 0.0542], ["Ga", 0.8312, 0.9983, 0.0537], ["Ga", 0.6654, 0.1653, 0.0538], ["Ga", 0.8331, 0.4992, 0.054], ["Ga", 0.0003, 0.8327, 0.0553], ["Ga", 0.9998, 0.3328, 0.0541], ["N", 0.0, 0.5, 0.0676], ["N", 0.1667, 0.8333, 0.0676], ["N", 0.0, 0.0, 0.0676], ["N", 0.1667, 0.3333, 0.0676], ["N", 0.3333, 0.6667, 0.0676], ["N", 0.3333, 0.1667, 0.0676], ["N", 0.5, 0.5, 0.0676], ["N", 0.6667, 0.8333, 0.0676], ["N", 0.5, 0.0, 0.0676], ["N", 0.6667, 0.3333, 0.0676], ["N", 0.8333, 0.6667, 0.0676], ["N", 0.8333, 0.1667, 0.0676], ["Ga", 0.0, 0.5, 0.1085], ["Ga", 0.1667, 0.8333, 0.1085], ["Ga", 0.0, 0.0, 0.1085], ["Ga", 0.1667, 0.3333, 0.1085], ["Ga", 0.3333, 0.6667, 0.1085], ["Ga", 0.3333, 0.1667, 0.1085], ["Ga", 0.5, 0.5, 0.1085], ["Ga", 0.6667, 0.8333, 0.1085], ["Ga", 0.5, 0.0, 0.1085], ["Ga", 0.6667, 0.3333, 0.1085], ["Ga", 0.8333, 0.6667, 0.1085], ["Ga", 0.8333, 0.1667, 0.1085], ["N", 0.1667, 0.6667, 0.1219], ["N", 0.3333, 1.0, 0.1219], ["N", 0.1667, 0.1667, 0.1219], ["N", 0.3333, 0.5, 0.1219], ["N", 0.5, 0.8333, 0.1219], ["N", 0.5, 0.3333, 0.1219], ["N", 0.6667, 0.6667, 0.1219], ["N", 0.8333, 1.0, 0.1219], ["N", 0.6667, 0.1667, 0.1219], ["N", 0.8333, 0.5, 0.1219], ["N", 0.0, 0.8333, 0.1219], ["N", 1.0, 0.3333, 0.1219], ["Ga", 0.1667, 0.6667, 0.1628], ["Ga", 0.3333, 1.0, 0.1628], ["Ga", 0.1667, 0.1667, 0.1628], ["Ga", 0.3333, 0.5, 0.1628], ["Ga", 0.5, 0.8333, 0.1628], ["Ga", 0.5, 0.3333, 0.1628], ["Ga", 0.6667, 0.6667, 0.1628], ["Ga", 0.8333, 1.0, 0.1628], ["Ga", 0.6667, 0.1667, 0.1628], ["Ga", 0.8333, 0.5, 0.1628], ["Ga", 0.0, 0.8333, 0.1628], ["Ga", 1.0, 0.3333, 0.1628], ["N", 0.0, 0.5, 0.1762], ["N", 0.1667, 0.8333, 0.1762], ["N", 0.0, 0.0, 0.1762], ["N", 0.1667, 0.3333, 0.1762], ["N", 0.3333, 0.6667, 0.1762], ["N", 0.3333, 0.1667, 0.1762], ["N", 0.5, 0.5, 0.1762], ["N", 0.6667, 0.8333, 0.1762], ["N", 0.5, 0.0, 0.1762], ["N", 0.6667, 0.3333, 0.1762], ["N", 0.8333, 0.6667, 0.1762], ["N", 0.8333, 0.1667, 0.1762], ["Ga", 0.0, 0.5, 0.2171], ["Ga", 0.1667, 0.8333, 0.2171], ["Ga", 0.0, 0.0, 0.2171], ["Ga", 0.1667, 0.3333, 0.2171], ["Ga", 0.3333, 0.6667, 0.2171], ["Ga", 0.3333, 0.1667, 0.2171], ["Ga", 0.5, 0.5, 0.2171], ["Ga", 0.6667, 0.8333, 0.2171], ["Ga", 0.5, 0.0, 0.2171], ["Ga", 0.6667, 0.3333, 0.2171], ["Ga", 0.8333, 0.6667, 0.2171], ["Ga", 0.8333, 0.1667, 0.2171], ["N", 0.1667, 0.6667, 0.2304], ["N", 0.3333, 1.0, 0.2304], ["N", 0.1667, 0.1667, 0.2304], ["N", 0.3333, 0.5, 0.2304], ["N", 0.5, 0.8333, 0.2304], ["N", 0.5, 0.3333, 0.2304], ["N", 0.6667, 0.6667, 0.2304], ["N", 0.8333, 1.0, 0.2304], ["N", 0.6667, 0.1667, 0.2304], ["N", 0.8333, 0.5, 0.2304], ["N", 0.0, 0.8333, 0.2304], ["N", 1.0, 0.3333, 0.2304], ["H", 0.3333, 1.0, 0.2517], ["H", 0.1667, 0.1667, 0.2517], ["H", 0.3333, 0.5, 0.2517], ["H", 0.5, 0.8333, 0.2517], ["H", 0.6667, 0.6667, 0.2517], ["H", 0.6667, 0.1667, 0.2517], ["H", 0.8333, 0.5, 0.2517], ["H", 0.0, 0.8333, 0.2517], ["H", 1.0, 0.3333, 0.2517], ["N", 0.7927, 0.9028, 0.7684], ["O", 0.6544, 0.7728, 0.7221], ["O", 0.536, 0.35, 0.7922], ["O", 0.2506, 0.5544, 0.9691], ["Si", 0.5436, 0.6183, 0.9419], ["Si", 0.0562, 0.6598, 0.8677], ["Si", 0.5742, 0.2156, 0.8645], ["O", 0.9269, 0.7804, 0.7455], ["Y", 0.8809, 0.5768, 0.7581], ["Y", 0.1928, 0.7851, 0.7013], ["Si", 0.9546, 0.9337, 0.7549], ["O", 0.9859, 0.3108, 0.6751], ["Si", 0.498, 0.0455, 0.7329], ["Si", 0.0464, 0.4032, 0.7044], ["Si", 0.5824, 0.4597, 0.734], ["N", 0.2141, 0.8153, 0.8694], ["O", 0.1399, 0.5599, 0.6923], ["Si", 0.0038, 0.3966, 0.8985], ["N", 0.9929, 0.2963, 0.8709], ["O", 0.3129, 0.3482, 0.6703], ["Si", 0.0449, 0.9956, 0.8984], ["O", 0.0409, 0.0156, 0.62], ["O", 0.8735, 0.1808, 0.7888], ["Si", 0.9622, 0.6421, 0.6436], ["Si", 0.9416, 0.0081, 0.844], ["Y", 0.8954, 0.8617, 0.6562], ["O", 0.4155, 0.9064, 0.9657], ["O", 0.0455, 0.0454, 0.7306], ["O", 0.0344, 0.9904, 0.9642], ["O", 0.0349, 0.9902, 0.7851], ["Y", 0.8895, 0.3058, 0.8246], ["O", 0.1448, 0.3554, 0.7193], ["O", 0.621, 0.7612, 0.9598], ["Si", 0.9272, 0.1673, 0.6587], ["O", 0.4885, 0.4835, 0.9635], ["O", 0.4305, 0.3157, 0.7437], ["Y", 0.5304, 0.347, 0.9309], ["O", 0.0664, 0.5707, 0.8408], ["O", 0.3462, 0.6532, 0.8364], ["O", 0.119, 0.8139, 0.7879], ["Y", 0.2858, 0.5422, 0.6604], ["Si", 0.0012, 0.8337, 0.948], ["O", 0.8109, 0.011, 0.8285], ["O", 0.9121, 0.6611, 0.8613], ["Si", 0.1398, 0.3147, 0.8541], ["Si", 0.7817, 0.0165, 0.7931], ["O", 0.5236, 0.5103, 0.7087], ["Si", 0.2485, 0.9778, 0.8574], ["O", 0.3567, 0.0022, 0.7154], ["O", 0.8523, 0.2959, 0.916], ["O", 0.1134, 0.1373, 0.9181], ["O", 0.4642, 0.486, 0.6259], ["O", 0.0825, 0.1571, 0.8394], ["Si", 0.1521, 0.1673, 0.6341], ["O", 0.0147, 0.5473, 0.8928], ["O", 0.9242, 0.8601, 0.8347], ["O", 0.2909, 0.4064, 0.8674], ["O", 0.8758, 0.7057, 0.964], ["O", 0.7997, 0.4173, 0.7992], ["Si", 0.7023, 0.3711, 0.6548], ["Si", 0.4443, 0.2256, 0.7708], ["Si", 0.2519, 0.5716, 0.936], ["O", 0.6045, 0.5627, 0.9176], ["Y", 0.7438, 0.0661, 0.8859], ["O", 0.4988, 0.9033, 0.7409], ["O", 0.3627, 0.6883, 0.6231], ["O", 0.681, 0.3183, 0.9584], ["O", 0.5518, 0.9597, 0.6378], ["O", 0.4069, 0.6076, 0.9242], ["O", 0.6559, 0.5913, 0.7573], ["O", 0.7365, 0.5931, 0.818], ["O", 0.1414, 0.3043, 0.6237], ["O", 0.1371, 0.4381, 0.919], ["Si", 0.7423, 0.3068, 0.7125], ["O", 0.1333, 0.3948, 0.8241], ["N", 0.8388, 0.1444, 0.6279], ["Si", 0.6607, 0.7466, 0.755], ["O", 0.5128, 0.135, 0.7614], ["O", 0.7007, 0.3245, 0.6233], ["N", 0.708, 0.4215, 0.729], ["O", 0.8845, 0.705, 0.6234], ["N", 0.423, 0.057, 0.8631], ["Si", 0.1663, 0.9773, 0.7947], ["O", 0.7055, 0.1893, 0.8567], ["Si", 0.4197, 0.351, 0.646], ["O", 0.1497, 0.5838, 0.7921], ["Si", 0.1947, 0.5651, 0.8242], ["O", 0.909, 0.3773, 0.7217], ["O", 0.1217, 0.2639, 0.9649], ["O", 0.0567, 0.1256, 0.6642], ["Y", 0.2243, 0.2251, 0.7132], ["N", 0.3163, 0.1963, 0.6279], ["O", 0.2395, 0.7077, 0.929], ["Si", 0.6697, 0.4249, 0.8136], ["O", 0.7193, 0.279, 0.6788], ["O", 0.3091, 0.1784, 0.9589], ["O", 0.0453, 0.7725, 0.6657], ["O", 0.5545, 0.3627, 0.6613], ["O", 0.1566, 0.8458, 0.96], ["O", 0.4755, 0.6742, 0.6784], ["Si", 0.8257, 0.3092, 0.9498], ["O", 0.164, 0.035, 0.8752], ["Si", 0.8059, 0.7004, 0.8453], ["Si", 0.3861, 0.835, 0.6373], ["O", 0.8389, 0.5201, 0.6614], ["O", 0.3172, 0.793, 0.6669], ["O", 0.7308, 0.704, 0.6767], ["O", 0.6159, 0.9665, 0.7931], ["Y", 0.4674, 0.6413, 0.8725], ["O", 0.3569, 0.9635, 0.9156], ["O", 0.6034, 0.3392, 0.842], ["O", 0.1264, 0.6828, 0.7448], ["O", 0.2182, 0.0009, 0.8258], ["O", 0.3271, 0.9012, 0.6144], ["Si", 0.4983, 0.8536, 0.7728], ["O", 0.7931, 0.0117, 0.6704], ["O", 0.5854, 0.2748, 0.8956], ["O", 0.6775, 0.6987, 0.8606], ["O", 0.9141, 0.9988, 0.879], ["N", 0.9947, 0.8492, 0.9148], ["O", 0.8023, 0.1628, 0.9621], ["Si", 0.151, 0.1516, 0.9509], ["O", 0.3516, 0.8277, 0.7842], ["O", 0.2875, 0.1113, 0.778], ["O", 0.0445, 0.5856, 0.6245], ["O", 0.9542, 0.45, 0.962], ["O", 0.6534, 0.144, 0.7207], ["O", 0.7138, 0.8565, 0.6247], ["Si", 0.7084, 0.9857, 0.6398], ["Si", 0.1916, 0.7278, 0.7759], ["Si", 0.2987, 0.8614, 0.9421], ["O", 0.5165, 0.7168, 0.7706], ["Si", 0.5974, 0.6695, 0.695], ["Si", 0.393, 0.9133, 0.8844], ["N", 0.5246, 0.8789, 0.8853]]}, "structure_after_r2scan": {"lattice_angstrom": [[9.567, 5.524, 0.0], [-9.567, 5.524, 0.0], [0.0, 0.0, 47.861]], "sites_fractional": [["Ga", 0.0057, 0.5151, 0.5876], ["Ga", 0.1814, 0.8432, 0.5853], ["Ga", 0.0058, 0.0036, 0.5824], ["Ga", 0.1654, 0.3365, 0.5852], ["Ga", 0.3364, 0.6704, 0.5844], ["Ga", 0.3338, 0.1739, 0.5893], ["Ga", 0.4971, 0.5011, 0.5885], ["Ga", 0.6738, 0.8377, 0.5857], ["Ga", 0.5038, 0.0056, 0.584], ["Ga", 0.6707, 0.3364, 0.5865], ["Ga", 0.8397, 0.6729, 0.5856], ["Ga", 0.8414, 0.1745, 0.5883], ["N", 0.1725, 0.6734, 0.5718], ["N", 0.3431, 0.0158, 0.5719], ["N", 0.1719, 0.174, 0.5715], ["N", 0.3341, 0.5029, 0.5729], ["N", 0.5058, 0.8387, 0.5728], ["N", 0.5027, 0.3379, 0.5744], ["N", 0.6676, 0.6674, 0.5742], ["N", 0.838, 0.0055, 0.5721], ["N", 0.6725, 0.1697, 0.5733], ["N", 0.8358, 0.5047, 0.5731], ["N", 0.0094, 0.8366, 0.5722], ["N", 0.0011, 0.344, 0.5739], ["Ga", 0.1666, 0.6669, 0.5316], ["Ga", 0.3345, 0.0031, 0.5316], ["Ga", 0.1687, 0.1682, 0.5315], ["Ga", 0.3335, 0.4999, 0.532], ["Ga", 0.5008, 0.834, 0.5316], ["Ga", 0.4996, 0.3333, 0.5331], ["Ga", 0.6661, 0.6659, 0.5326], ["Ga", 0.8336, 0.0013, 0.5318], ["Ga", 0.668, 0.1674, 0.5322], ["Ga", 0.8339, 0.5003, 0.5323], ["Ga", 0.0015, 0.8333, 0.5315], ["Ga", 0.9996, 0.3348, 0.5326], ["N", 0.0, 0.5, 0.5186], ["N", 0.1667, 0.8333, 0.5186], ["N", 0.0, 0.0, 0.5186], ["N", 0.1667, 0.3333, 0.5186], ["N", 0.3333, 0.6667, 0.5186], ["N", 0.3333, 0.1667, 0.5186], ["N", 0.5, 0.5, 0.5186], ["N", 0.6667, 0.8333, 0.5186], ["N", 0.5, 0.0, 0.5186], ["N", 0.6667, 0.3333, 0.5186], ["N", 0.8333, 0.6667, 0.5186], ["N", 0.8333, 0.1667, 0.5186], ["Ga", 0.0, 0.5, 0.4777], ["Ga", 0.1667, 0.8333, 0.4777], ["Ga", 0.0, 0.0, 0.4777], ["Ga", 0.1667, 0.3333, 0.4777], ["Ga", 0.3333, 0.6667, 0.4777], ["Ga", 0.3333, 0.1667, 0.4777], ["Ga", 0.5, 0.5, 0.4777], ["Ga", 0.6667, 0.8333, 0.4777], ["Ga", 0.5, 0.0, 0.4777], ["Ga", 0.6667, 0.3333, 0.4777], ["Ga", 0.8333, 0.6667, 0.4777], ["Ga", 0.8333, 0.1667, 0.4777], ["N", 0.1667, 0.6667, 0.4643], ["N", 0.3333, 1.0, 0.4643], ["N", 0.1667, 0.1667, 0.4643], ["N", 0.3333, 0.5, 0.4643], ["N", 0.5, 0.8333, 0.4643], ["N", 0.5, 0.3333, 0.4643], ["N", 0.6667, 0.6667, 0.4643], ["N", 0.8333, 1.0, 0.4643], ["N", 0.6667, 0.1667, 0.4643], ["N", 0.8333, 0.5, 0.4643], ["N", 0.0, 0.8333, 0.4643], ["N", 1.0, 0.3333, 0.4643], ["Ga", 0.1667, 0.6667, 0.4234], ["Ga", 0.3333, 1.0, 0.4234], ["Ga", 0.1667, 0.1667, 0.4234], ["Ga", 0.3333, 0.5, 0.4234], ["Ga", 0.5, 0.8333, 0.4234], ["Ga", 0.5, 0.3333, 0.4234], ["Ga", 0.6667, 0.6667, 0.4234], ["Ga", 0.8333, 1.0, 0.4234], ["Ga", 0.6667, 0.1667, 0.4234], ["Ga", 0.8333, 0.5, 0.4234], ["Ga", 0.0, 0.8333, 0.4234], ["Ga", 1.0, 0.3333, 0.4234], ["N", 0.0, 0.5, 0.4101], ["N", 0.1667, 0.8333, 0.4101], ["N", 0.0, 0.0, 0.4101], ["N", 0.1667, 0.3333, 0.4101], ["N", 0.3333, 0.6667, 0.4101], ["N", 0.3333, 0.1667, 0.4101], ["N", 0.5, 0.5, 0.4101], ["N", 0.6667, 0.8333, 0.4101], ["N", 0.5, 0.0, 0.4101], ["N", 0.6667, 0.3333, 0.4101], ["N", 0.8333, 0.6667, 0.4101], ["N", 0.8333, 0.1667, 0.4101], ["Ga", 0.0, 0.5, 0.3692], ["Ga", 0.1667, 0.8333, 0.3692], ["Ga", 0.0, 0.0, 0.3692], ["Ga", 0.1667, 0.3333, 0.3692], ["Ga", 0.3333, 0.6667, 0.3692], ["Ga", 0.3333, 0.1667, 0.3692], ["Ga", 0.5, 0.5, 0.3692], ["Ga", 0.6667, 0.8333, 0.3692], ["Ga", 0.5, 0.0, 0.3692], ["Ga", 0.6667, 0.3333, 0.3692], ["Ga", 0.8333, 0.6667, 0.3692], ["Ga", 0.8333, 0.1667, 0.3692], ["N", 0.1667, 0.6667, 0.3558], ["N", 0.3333, 1.0, 0.3558], ["N", 0.1667, 0.1667, 0.3558], ["N", 0.3333, 0.5, 0.3558], ["N", 0.5, 0.8333, 0.3558], ["N", 0.5, 0.3333, 0.3558], ["N", 0.6667, 0.6667, 0.3558], ["N", 0.8333, 1.0, 0.3558], ["N", 0.6667, 0.1667, 0.3558], ["N", 0.8333, 0.5, 0.3558], ["N", 0.0, 0.8333, 0.3558], ["N", 1.0, 0.3333, 0.3558], ["H", 0.3333, 1.0, 0.3345], ["H", 0.1667, 0.1667, 0.3345], ["H", 0.3333, 0.5, 0.3345], ["H", 0.5, 0.8333, 0.3345], ["H", 0.6667, 0.6667, 0.3345], ["H", 0.6667, 0.1667, 0.3345], ["H", 0.8333, 0.5, 0.3345], ["H", 0.0, 0.8333, 0.3345], ["H", 1.0, 0.3333, 0.3345], ["Ga", 0.9974, 0.4936, 0.9996], ["Ga", 0.1649, 0.8314, 0.0013], ["Ga", 0.9993, 0.9964, 0.003], ["Ga", 0.1647, 0.3324, 0.9998], ["Ga", 0.326, 0.6526, 0.0007], ["Ga", 0.3294, 0.1643, 0.9994], ["Ga", 0.4967, 0.4934, 0.0016], ["Ga", 0.6567, 0.8161, 0.9963], ["Ga", 0.4904, 0.9871, 0.9989], ["Ga", 0.667, 0.3272, 0.9995], ["Ga", 0.8355, 0.6648, 0.0006], ["Ga", 0.8306, 0.1613, 0.9995], ["N", 0.1627, 0.6637, 0.013], ["N", 0.3304, 0.9988, 0.0131], ["N", 0.166, 0.1635, 0.0146], ["N", 0.332, 0.4912, 0.0154], ["N", 0.4957, 0.8228, 0.0123], ["N", 0.4997, 0.3259, 0.0125], ["N", 0.6664, 0.6607, 0.0133], ["N", 0.8252, 0.9891, 0.0111], ["N", 0.6585, 0.1561, 0.0127], ["N", 0.8301, 0.4954, 0.0134], ["N", 0.0008, 0.831, 0.015], ["N", 0.9973, 0.328, 0.0139], ["Ga", 0.1658, 0.666, 0.054], ["Ga", 0.3333, 0.0006, 0.054], ["Ga", 0.1675, 0.1673, 0.0546], ["Ga", 0.3328, 0.4985, 0.055], ["Ga", 0.5, 0.8319, 0.0534], ["Ga", 0.5001, 0.3321, 0.0538], ["Ga", 0.667, 0.6667, 0.0539], ["Ga", 0.831, 0.9982, 0.0533], ["Ga", 0.6652, 0.1652, 0.0536], ["Ga", 0.8329, 0.4995, 0.054], ["Ga", 0.0003, 0.8328, 0.0551], ["Ga", 0.0001, 0.3328, 0.0541], ["N", 0.0, 0.5, 0.0676], ["N", 0.1667, 0.8333, 0.0676], ["N", 0.0, 0.0, 0.0676], ["N", 0.1667, 0.3333, 0.0676], ["N", 0.3333, 0.6667, 0.0676], ["N", 0.3333, 0.1667, 0.0676], ["N", 0.5, 0.5, 0.0676], ["N", 0.6667, 0.8333, 0.0676], ["N", 0.5, 0.0, 0.0676], ["N", 0.6667, 0.3333, 0.0676], ["N", 0.8333, 0.6667, 0.0676], ["N", 0.8333, 0.1667, 0.0676], ["Ga", 0.0, 0.5, 0.1085], ["Ga", 0.1667, 0.8333, 0.1085], ["Ga", 0.0, 0.0, 0.1085], ["Ga", 0.1667, 0.3333, 0.1085], ["Ga", 0.3333, 0.6667, 0.1085], ["Ga", 0.3333, 0.1667, 0.1085], ["Ga", 0.5, 0.5, 0.1085], ["Ga", 0.6667, 0.8333, 0.1085], ["Ga", 0.5, 0.0, 0.1085], ["Ga", 0.6667, 0.3333, 0.1085], ["Ga", 0.8333, 0.6667, 0.1085], ["Ga", 0.8333, 0.1667, 0.1085], ["N", 0.1667, 0.6667, 0.1219], ["N", 0.3333, 1.0, 0.1219], ["N", 0.1667, 0.1667, 0.1219], ["N", 0.3333, 0.5, 0.1219], ["N", 0.5, 0.8333, 0.1219], ["N", 0.5, 0.3333, 0.1219], ["N", 0.6667, 0.6667, 0.1219], ["N", 0.8333, 1.0, 0.1219], ["N", 0.6667, 0.1667, 0.1219], ["N", 0.8333, 0.5, 0.1219], ["N", 0.0, 0.8333, 0.1219], ["N", 1.0, 0.3333, 0.1219], ["Ga", 0.1667, 0.6667, 0.1628], ["Ga", 0.3333, 1.0, 0.1628], ["Ga", 0.1667, 0.1667, 0.1628], ["Ga", 0.3333, 0.5, 0.1628], ["Ga", 0.5, 0.8333, 0.1628], ["Ga", 0.5, 0.3333, 0.1628], ["Ga", 0.6667, 0.6667, 0.1628], ["Ga", 0.8333, 1.0, 0.1628], ["Ga", 0.6667, 0.1667, 0.1628], ["Ga", 0.8333, 0.5, 0.1628], ["Ga", 0.0, 0.8333, 0.1628], ["Ga", 1.0, 0.3333, 0.1628], ["N", 0.0, 0.5, 0.1762], ["N", 0.1667, 0.8333, 0.1762], ["N", 0.0, 0.0, 0.1762], ["N", 0.1667, 0.3333, 0.1762], ["N", 0.3333, 0.6667, 0.1762], ["N", 0.3333, 0.1667, 0.1762], ["N", 0.5, 0.5, 0.1762], ["N", 0.6667, 0.8333, 0.1762], ["N", 0.5, 0.0, 0.1762], ["N", 0.6667, 0.3333, 0.1762], ["N", 0.8333, 0.6667, 0.1762], ["N", 0.8333, 0.1667, 0.1762], ["Ga", 0.0, 0.5, 0.2171], ["Ga", 0.1667, 0.8333, 0.2171], ["Ga", 0.0, 0.0, 0.2171], ["Ga", 0.1667, 0.3333, 0.2171], ["Ga", 0.3333, 0.6667, 0.2171], ["Ga", 0.3333, 0.1667, 0.2171], ["Ga", 0.5, 0.5, 0.2171], ["Ga", 0.6667, 0.8333, 0.2171], ["Ga", 0.5, 0.0, 0.2171], ["Ga", 0.6667, 0.3333, 0.2171], ["Ga", 0.8333, 0.6667, 0.2171], ["Ga", 0.8333, 0.1667, 0.2171], ["N", 0.1667, 0.6667, 0.2304], ["N", 0.3333, 1.0, 0.2304], ["N", 0.1667, 0.1667, 0.2304], ["N", 0.3333, 0.5, 0.2304], ["N", 0.5, 0.8333, 0.2304], ["N", 0.5, 0.3333, 0.2304], ["N", 0.6667, 0.6667, 0.2304], ["N", 0.8333, 1.0, 0.2304], ["N", 0.6667, 0.1667, 0.2304], ["N", 0.8333, 0.5, 0.2304], ["N", 0.0, 0.8333, 0.2304], ["N", 1.0, 0.3333, 0.2304], ["H", 0.3333, 1.0, 0.2517], ["H", 0.1667, 0.1667, 0.2517], ["H", 0.3333, 0.5, 0.2517], ["H", 0.5, 0.8333, 0.2517], ["H", 0.6667, 0.6667, 0.2517], ["H", 0.6667, 0.1667, 0.2517], ["H", 0.8333, 0.5, 0.2517], ["H", 0.0, 0.8333, 0.2517], ["H", 1.0, 0.3333, 0.2517], ["N", 0.761, 0.8986, 0.7713], ["O", 0.6292, 0.7723, 0.7239], ["O", 0.4958, 0.3401, 0.7966], ["O", 0.2515, 0.5502, 0.9687], ["Si", 0.5409, 0.6132, 0.9413], ["Si", 0.0258, 0.6556, 0.8666], ["Si", 0.5599, 0.1925, 0.8646], ["O", 0.8967, 0.7846, 0.7465], ["Y", 0.8646, 0.5807, 0.7563], ["Y", 0.1907, 0.7909, 0.7003], ["Si", 0.9219, 0.935, 0.7565], ["O", 0.9672, 0.3082, 0.6751], ["Si", 0.4939, 0.0503, 0.7371], ["Si", 0.032, 0.4095, 0.703], ["Si", 0.5655, 0.4626, 0.7341], ["N", 0.1822, 0.8112, 0.8655], ["O", 0.1317, 0.5628, 0.6897], ["Si", 0.9952, 0.4005, 0.8978], ["N", 0.9815, 0.3066, 0.8692], ["O", 0.2974, 0.345, 0.6706], ["Si", 0.0463, 0.9988, 0.8978], ["O", 0.0315, 0.0158, 0.6203], ["O", 0.8176, 0.1668, 0.7946], ["Si", 0.951, 0.6391, 0.6439], ["Si", 0.9364, 0.0026, 0.8444], ["Y", 0.8816, 0.8597, 0.6558], ["O", 0.4234, 0.9259, 0.9633], ["O", 0.0129, 0.0506, 0.7325], ["O", 0.0367, 0.9919, 0.9637], ["O", 0.0086, 0.9939, 0.7862], ["Y", 0.843, 0.3007, 0.8297], ["O", 0.128, 0.3636, 0.7196], ["O", 0.6137, 0.7579, 0.959], ["Si", 0.9082, 0.165, 0.6587], ["O", 0.4865, 0.4799, 0.9634], ["O", 0.4165, 0.3219, 0.7447], ["Y", 0.5346, 0.3471, 0.9304], ["O", 0.0211, 0.5629, 0.8385], ["O", 0.3003, 0.6398, 0.8326], ["O", 0.0979, 0.8213, 0.7848], ["Y", 0.2858, 0.5446, 0.6604], ["Si", 0.0028, 0.8352, 0.9474], ["O", 0.7913, 0.991, 0.8316], ["O", 0.8737, 0.6485, 0.865], ["Si", 0.1123, 0.3122, 0.8498], ["Si", 0.7461, 0.0023, 0.7978], ["O", 0.5072, 0.5144, 0.709], ["Si", 0.2323, 0.9772, 0.8536], ["O", 0.3518, 0.9942, 0.7191], ["O", 0.8502, 0.319, 0.9165], ["O", 0.125, 0.1402, 0.9174], ["O", 0.4515, 0.4837, 0.6262], ["O", 0.0618, 0.1546, 0.8363], ["Si", 0.1408, 0.1675, 0.6349], ["O", 0.0144, 0.5555, 0.892], ["O", 0.9088, 0.8482, 0.8354], ["O", 0.2687, 0.3956, 0.861], ["O", 0.8765, 0.7102, 0.9638], ["O", 0.7777, 0.4489, 0.7952], ["Si", 0.6885, 0.3689, 0.6553], ["Si", 0.4217, 0.2282, 0.7718], ["Si", 0.2502, 0.5666, 0.9355], ["O", 0.6127, 0.5621, 0.9185], ["Y", 0.6822, 0.9605, 0.8756], ["O", 0.5114, 0.9213, 0.7476], ["O", 0.3459, 0.6902, 0.623], ["O", 0.6825, 0.3234, 0.9591], ["O", 0.5343, 0.9643, 0.63], ["O", 0.4016, 0.5932, 0.9233], ["O", 0.6334, 0.5884, 0.7583], ["O", 0.6766, 0.5729, 0.8268], ["O", 0.1322, 0.3039, 0.6235], ["O", 0.1325, 0.4395, 0.9174], ["Si", 0.7268, 0.3107, 0.7125], ["O", 0.0901, 0.386, 0.8204], ["N", 0.8263, 0.1439, 0.6271], ["Si", 0.6335, 0.7417, 0.7567], ["O", 0.4984, 0.1425, 0.7647], ["O", 0.682, 0.3197, 0.6237], ["N", 0.6897, 0.4247, 0.728], ["O", 0.8707, 0.7007, 0.6237], ["N", 0.4036, 0.0427, 0.8607], ["Si", 0.1448, 0.9829, 0.792], ["O", 0.6802, 0.1472, 0.8623], ["Si", 0.4075, 0.3495, 0.647], ["O", 0.1058, 0.5822, 0.7892], ["Si", 0.1469, 0.5547, 0.8209], ["O", 0.8969, 0.391, 0.7201], ["O", 0.1267, 0.2647, 0.9642], ["O", 0.036, 0.1224, 0.664], ["Y", 0.1993, 0.2258, 0.7185], ["N", 0.3058, 0.1955, 0.6288], ["O", 0.2434, 0.7068, 0.9301], ["Si", 0.6452, 0.4235, 0.8137], ["O", 0.6997, 0.2726, 0.6792], ["O", 0.3117, 0.176, 0.9591], ["O", 0.0342, 0.7702, 0.6657], ["O", 0.545, 0.3682, 0.6622], ["O", 0.1564, 0.8445, 0.9598], ["O", 0.4785, 0.6815, 0.6761], ["Si", 0.8304, 0.32, 0.9499], ["O", 0.1523, 0.0389, 0.8716], ["Si", 0.7776, 0.7, 0.849], ["Si", 0.3655, 0.8371, 0.6366], ["O", 0.8279, 0.5162, 0.6617], ["O", 0.3321, 0.8088, 0.6685], ["O", 0.732, 0.7119, 0.6806], ["O", 0.5772, 0.9306, 0.8024], ["Y", 0.4219, 0.6164, 0.8668], ["O", 0.3363, 0.9521, 0.913], ["O", 0.6287, 0.3112, 0.8381], ["O", 0.111, 0.6914, 0.742], ["O", 0.2129, 0.0132, 0.822], ["O", 0.2744, 0.8852, 0.6191], ["Si", 0.4741, 0.8422, 0.7773], ["O", 0.7678, 0.0116, 0.6696], ["O", 0.5608, 0.2746, 0.892], ["O", 0.6654, 0.7359, 0.8634], ["O", 0.9132, 0.9981, 0.8792], ["N", 0.9993, 0.8531, 0.9141], ["O", 0.8112, 0.1755, 0.9623], ["Si", 0.1558, 0.152, 0.9504], ["O", 0.3239, 0.821, 0.7839], ["O", 0.2576, 0.1135, 0.7728], ["O", 0.0302, 0.58, 0.6245], ["O", 0.9577, 0.4606, 0.9628], ["O", 0.6452, 0.1526, 0.7236], ["O", 0.6989, 0.8551, 0.6247], ["Si", 0.6909, 0.9868, 0.6382], ["Si", 0.1669, 0.7309, 0.7736], ["Si", 0.2979, 0.8624, 0.9413], ["O", 0.4858, 0.7031, 0.772], ["Si", 0.59, 0.675, 0.6961], ["Si", 0.3537, 0.8915, 0.8816], ["N", 0.4616, 0.8276, 0.8813]]}, "definitions": "The barrier for holes is the channel's valence edge less the insulator's, and that for electrons is the insulator's conduction edge less the channel's. By our own rule, the glass's valence edge passes over one filled level for every 20 anions, which in oxides usually puts it 0.2 to 0.7 eV under the highest, and with nitrogen can put it further. Its conduction edge passes over up to as many empty levels that are spread over fewer than ten atoms.", "run_times": ["r²SCAN and HSE06 on the channel's crystal (4 atoms): 11 s on 16 vCPUs (Intel Xeon).", "melt, quench and vibrations of the glass with PET-MAD, 6 runs (112 atoms): 1,981 to 2,638 s each on 4 vCPUs (AMD EPYC).", "r²SCAN relaxation of the glass in the DFT code, 6 runs (112 atoms): 280 to 476 s each on 16 vCPUs (Intel Xeon).", "levels of the glass in the DFT code, once with HSE06 and twice with dielectric-dependent PBE0, 6 runs (112 atoms): 243 to 401 s each on 16 vCPUs (Intel Xeon).", "melt and quench of the insulator on the channel with PET-MAD, 10 runs (303 atoms): 798 to 1,697 s each on 16 vCPUs (AMD EPYC, Intel Xeon).", "r²SCAN relaxation of the stack in the DFT code, 10 runs (393 atoms): 479 to 1,305 s each on 16 vCPUs (Intel Xeon)."]}